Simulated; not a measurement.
{"formula": "Ca5Zn2Sb", "space_group": "I4/mcm", "property": "Mössbauer parameters", "of": {"nucleus": "121Sb"}, "method": {"name": "r²SCAN", "program": "dft", "known_error": "In our tests its isomer shifts missed 16 measured ones by 0.5 mm/s on average, and its quadrupole couplings missed 83 measured ones of various elements, three of them Sb's, by 10% in the median."}, "notes": ["The parameters are for atoms at rest. Velocities are for the γ ray of 37.13 keV. The coupling is eQVzz, for the ground level's tabulated quadrupole moment Q of −543 mb (Stone, IAEA, INDC(NDS)-0833, 2021).", "The hyperfine field rests on the calculated magnetic order, leaves out its orbital and dipolar parts, and isn't given as a value. At Sb in Pd₂MnSb it was 15% too large (Phys. Rev. C 13, OSTI 7362589).", "The isomer shift is against InSb, from the density at the nucleus by a straight line that is fitted to the measured shifts of 16 sites. In our tests that line put InSb itself at +0.47 mm/s, and not at zero. How well it ranks similar crystals hasn't been tested.", "Spin–orbit coupling is left out, which can move the gradients at and beside Sb. In our tests it moved some heavy elements' by next to nothing, and Bi's in Bi₂Se₃ by over half.", "The gradients are those of the magnetic state, whose order, uneven filling of the orbitals or slight distortion can give a site a gradient or an asymmetry that the structure's symmetry forbids."], "caution": "The crystal's structure or ground state is in some doubt; see the notes after the results.", "values": {"sites": {"Sb": {"isomer_shift_mm_per_s": 1.15, "quadrupole_coupling_mm_per_s": -1.72, "Vzz_1e21_V_per_m2": 3.92, "asymmetry": 0, "Vzz_axis": "along c (towards a neighbouring Ca)", "contact_hyperfine_field_T": null}}}, "structure": {"cell": {"a": 7.927, "c": 14.968}, "sites": [["Ca", "4c", 0, 0, 0], ["Ca", "16l", 0.1716, 0.6716, 0.1433], ["Zn", "8h", 0.3864, 0.8864, 0], ["Sb", "4a", 0, 0, 0.25]], "relaxed_in": "r²SCAN", "starting_structure": "a calculated one from the Alexandria database"}, "ground_state": {"method": "r²SCAN", "program": "dft", "energy_above_hull_meV_per_atom": 24, "magnetic_order": "ferromagnetic", "kind_of_order_is_decided_in_this_method": false}, "notes_on_the_results": {"notes": ["At Sb the calculation gives a contact hyperfine field of +21.8 T, counted as positive along the crystal's net spin moment.", "By Löwdin's projections, Sb's valence shell holds 1.62 s and 4.30 p electrons, of which the p orbital along the axis of Vzz holds 1.41 electrons, and the two across it 1.45 each on average. These counts move charge from anions to cations, so they compare only between sites with like neighbours, and to about 0.03 electron. In our tests an imbalance of under 0.2 electron followed the gradient poorly. In a few test crystals an s electron was worth about −19 mm/s of shift, and a p electron +1.", "The remaining notes are on the crystal's structure and ground state.", "The magnetic order is undecided, since the lowest states are too close to rank with confidence. DFT often gives a metal weak moments that the real one lacks, so this one's may not be real."]}, "run_times": {"this_property": ["r²SCAN single point with electric field gradients, 2 runs (16 atoms, spin-polarised): 53 s (200 k-points) and 67 s (432 k-points) on 16 vCPUs (AMD EPYC).", "r²SCAN single point (16 atoms, 200 k-points, spin-polarised): 92 s on 16 vCPUs (AMD EPYC).", "Together these used 57 vCPU-minutes."]}}